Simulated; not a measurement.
{"formula": "MnF6", "space_group": "P-1", "property": "relaxed structure and formation energy", "method": {"name": "r²SCAN+U+rVV10 (U = 1.7 eV on Mn)", "program": "dft", "known_error": "On oxides and halides with a U in our tests, it missed measured formation enthalpies by 0.03 eV per atom and volumes by 2% on average; but in 131 F-rich crystals, r²SCAN+rVV10, mostly without a U, made every volume smaller than the measured one, by 6% on average. Its competing phases and elements may have used any of our builds. Put on one zero, their energies agreed within 0.13 meV per atom in nine of ten, but about one magnetic run in fifty ended in another state."}, "notes": ["A learned potential took the relaxation's first steps, and DFT finished it. No distortion of lower symmetry was looked for, except any that an order of spins or orbitals brings, so the crystal may be unstable against one.", "The hull is built from a list of measured and predicted phases of these elements, in the same method. Most of those were relaxed by a learned potential and then loosely by DFT, which in a few left the potential's cell as it was.", "The energies of the metals with a U, and of O₂, F₂ and Cl₂, each have a shift that is fitted to measured formation enthalpies.", "In our tests on fluorides of Cr and Co, the method favoured the metal's higher valence by about 0.2 eV per metal atom, which bears on the energy above the hull.", "A label such as F1 counts that element's sites, in the structure's order.", "The formation energy is relative to Mn's fitted energy and F₂'s fitted energy.", "In our tests on five chlorides and bromides, the gap in r²SCAN with a U was up to 1.5 eV too narrow. We have tested no fluoride, whose gap may be several eV too narrow.", "r²SCAN+U+rVV10 can choose the wrong magnetic order, or give one to a crystal that really has none.", "With a U, an order of the d orbitals can distort a crystal far more than it really does."], "caution": "Some of these results are doubtful; see the notes after them.", "structure": {"cell": {"a": 4.619, "b": 4.68, "c": 4.854, "alpha": 105.34, "beta": 98.07, "gamma": 119.27}, "sites": [["Mn", "1a", 0, 0, 0], ["F", "2i", 0.1454, 0.397, 0.2848], ["F", "2i", 0.1878, 0.2268, 0.7789], ["F", "2i", 0.4094, 0.0393, 0.1648]], "relaxed_in": "r²SCAN+U+rVV10 (U = 1.7 eV on Mn)", "before_relaxation": {"source": "a calculated one, made by putting other elements into a structure from the Materials Project or the Crystallography Open Database and relaxing it with the learned potential PET-OMat", "space_group": "R-3", "cell": {"a": 5.167, "c": 14.453}, "sites": [["Mn", "3a", 0, 0, 0], ["F", "18f", 0.0039, 0.2815, 0.9292]]}}, "values": {"formation_energy_eV_per_atom": -1.604, "energy_above_hull_meV_per_atom": 136, "band_gap_eV": 0.45, "gap_is_direct": false, "least_direct_gap_eV": 0.52, "density_g_per_cm3": 3.35, "volume_Å3_per_atom": 11.95, "magnetic_order": "ferromagnetic", "kind_of_order_is_decided_in_this_method": true, "net_moment_μB_per_formula_unit": 1.0, "dimensions_of_bonding": 0, "is_polar": false, "nearest_neighbours_Å": {"Mn–F": 1.72}, "neighbours": {"Mn": "6 F (2 at 1.72, 2 at 1.73 and 2 at 1.85 Å) [MnF₆ octahedron]", "F1": "1 Mn at 1.72 Å", "F2": "1 Mn at 1.73 Å", "F3": "1 Mn at 1.85 Å"}, "lowest_mixture_of_other_formulas": [{"formula": "MnF4", "space_group": "I4_1/a", "share_of_atoms": 0.714, "formation_energy_eV_per_atom": -2.435, "structure_is_from": "the Materials Project"}, {"formula": "F2", "share_of_atoms": 0.286}], "energy_above_that_mixture_meV_per_atom": 136}, "notes_on_the_results": {"notes": ["The crystal's relaxation moved far from the starting structure.", "The crystal's relaxation began in space group R-3 with 7 atoms in the primitive cell, and didn't keep that symmetry.", "The strongest bonds, judged by their lengths, form separate MnF₆ groups, and the shortest contact between those is F–F at 1.94 Å.", "Another structure of this formula, one built by analogy with a form of CrF₆, in space group R-3, lies 20 meV per atom above the crystal.", "Occupations of the d shells' natural orbitals, out of 1 for each spin, with U = 1.7 eV on Mn: Mn, majority 0.99, 0.96, 0.56, 0.49, 0.42 and minority 0.38, 0.32, 0.26, 0.20, 0.19.", "The electrons with a U may settle in several states, and this is the lowest that a search found in this cell. The orbitals with a U have less symmetry than the starting structure, and the atoms were free to follow.", "The band gap is indirect, from the zone-boundary point k = (0, 0.5, 0) to the zone-boundary point k = (0.5, 0, 0). Both edges of the gap belong to the majority spin. The least direct gap within one spin lies at the zone-boundary point k = (0, 0.5, 0). Here k is in the reciprocal axes of the conventional cell."]}, "run_times": {"relaxation_and_ground_state": ["r²SCAN+U+rVV10 single point, 40 runs: from 4 s (7 atoms, 4×4×4 k-mesh, spin-polarised, light settings) to 71 s (14 atoms, 100 k-points, spin-polarised, light settings) on 4 vCPUs, summing to 11 min.", "r²SCAN+U+rVV10 single point, 5 runs (spin-polarised, light settings): from 6 s (14 atoms, 90 k-points) to 20 s (14 atoms, 98 k-points) on 16 vCPUs (Intel Xeon), summing to 46 s.", "r²SCAN+U+rVV10 search for the lowest filling of the orbitals, 3 runs (7 atoms, spin-polarised, light settings): from 8 s (36 k-points) to 3.2 min (25 k-points) on 4 vCPUs (Intel Xeon), summing to 3.5 min.", "r²SCAN+U+rVV10 relaxation, 3 runs (7 atoms): from 17 s (240 k-points, spin-polarised, 2 steps) to 65 s (196 k-points, spin-polarised, 26 steps) on 4 vCPUs, summing to 1.7 min.", "r²SCAN+U+rVV10 relaxation (7 atoms, 216 k-points, spin-polarised, 2 steps): 3 s on one H100 GPU.", "r²SCAN+U+rVV10 relaxation, 7 runs: from 12 s (7 atoms, 8×8×8 k-mesh, 5 steps) to 68 s (28 atoms, 112 k-points, spin-polarised, 11 steps) on 16 vCPUs, summing to 4.2 min.", "r²SCAN+U+rVV10 single point, 2 runs (7 atoms, spin-polarised, light settings): 8 s (196 k-points) and 13 s (200 k-points) on 4 vCPUs (AMD EPYC).", "r²SCAN+U+rVV10 single point with band energies (7 atoms, 448 k-points, bands at 725 k-points, spin-polarised): 35 s on 4 vCPUs (AMD EPYC 9R45).", "r²SCAN+U+rVV10 single point with band energies (7 atoms, 448 k-points, bands at 38 k-points, spin-polarised): 25 s on 16 vCPUs (Intel Xeon).", "Together these used 2.6 vCPU-hours and 3 s of an H100."]}}